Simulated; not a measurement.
{"formula": "MgCu4Si2", "space_group": "R-3m", "property": "electric field gradients and quadrupole couplings", "method": {"name": "r²SCAN", "program": "dft", "known_error": "In our tests on 74 crystals, 83 quadrupole couplings of various elements lay typically 10% from the measured ones, and within 25% four times in five, though small ones can be far off."}, "notes": ["The gradients are for atoms at rest. Vzz is the tensor's principal value of largest size. A coupling is the size of eQVzz/h, for the isotope's tabulated quadrupole moment Q (Stone, IAEA, INDC(NDS)-0833, 2021). A site's number counts its element's sites in the structure's order."], "caution": "Some of these results are doubtful; see the notes after them.", "values": {"sites": {"Mg": {"Vzz_1e21_V_per_m2": -0.6, "asymmetry": 0.0, "isotope": "25Mg", "quadrupole_coupling_size_MHz": 2.87, "highest_NQR_line_MHz": 0.862}, "Cu1": {"Vzz_1e21_V_per_m2": 0.74, "asymmetry": 0.0, "Vzz_axis": "along c (towards a neighbouring Si)", "isotope": "63Cu", "quadrupole_coupling_size_MHz": 3.94, "highest_NQR_line_MHz": 1.97}, "Cu2": {"Vzz_1e21_V_per_m2": 3.37, "asymmetry": 0.0, "Vzz_axis": "along c", "isotope": "63Cu", "quadrupole_coupling_size_MHz": 17.9, "highest_NQR_line_MHz": 8.95}, "Si": {"Vzz_1e21_V_per_m2": 2.26, "asymmetry": 0.0}}}, "structure": {"cell": {"a": 4.025, "c": 20.671}, "sites": [["Mg", "3a", 0, 0, 0], ["Cu", "6c", 0, 0, 0.1304], ["Cu", "6c", 0, 0, 0.4068], ["Si", "6c", 0, 0, 0.2468]], "relaxed_in": "r²SCAN", "starting_structure": "a calculated one from the Alexandria database"}, "ground_state": {"method": "r²SCAN", "program": "dft", "energy_above_hull_meV_per_atom": 96, "magnetic_order": "none"}, "notes_on_the_results": {"notes": ["By Löwdin's projections, Cu1's d orbitals hold 9.74 electrons, and dxy + dx²−y² − (dxz + dyz)/2 − dz² is +0.01, with z along the axis of Vzz; Cu2's d orbitals hold 9.75 electrons, and dxy + dx²−y² − (dxz + dyz)/2 − dz² is −0.10, with z along the axis of Vzz. These counts move charge from anions to cations, so they compare only between sites with like neighbours, and to about 0.03 electron. A positive imbalance makes Vzz more positive, but uneven p orbitals, which aren't counted, often outweigh it.", "At Mg and Si, a coarser mesh of k-points may change the gradient by up to a quarter, or by 0.04 × 10²¹ V/m² where it is small."]}, "run_times": {"this_property": ["r²SCAN single point with electric field gradients (7 atoms, 4,000 k-points): 14 s on 16 vCPUs (AMD EPYC).", "r²SCAN single point with electric field gradients (7 atoms, 2,048 k-points): 24 s on 4 vCPUs (AMD EPYC).", "r²SCAN single point (7 atoms, 864 k-points): 16 s on 4 vCPUs (AMD EPYC).", "Together these used 6.4 vCPU-minutes."]}}